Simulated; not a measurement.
{"formula": "Ba2AcNpS6", "space_group": "P2_1/c", "property": "electric field gradients and quadrupole couplings", "method": {"name": "r²SCAN+rVV10", "program": "dft", "known_error": "In our tests on 74 crystals, none a known magnet or with a U, 83 quadrupole couplings lay typically 10% from the measured ones, but small ones can be far off, and in four salts with nearly degenerate d orbitals Fe's Mössbauer splittings were mostly 1.6 to 3 times too large."}, "notes": ["The gradients are for atoms at rest. Vzz is the tensor's principal value of largest size. A coupling is the size of eQVzz/h, for the isotope's tabulated quadrupole moment Q (Stone, IAEA, INDC(NDS)-0833, 2021). A site's number counts its element's sites in the structure's order.", "Spin–orbit coupling is left out, which can move the gradients at and beside Np. In our tests it moved some heavy elements' by next to nothing, and Bi's in Bi₂Se₃ by over half.", "We haven't compared a gradient at Ac with measurement, so the known error doesn't cover it.", "The gradients are those of the magnetic state, whose order, uneven filling of the orbitals or slight distortion can give a site a gradient or an asymmetry that the structure's symmetry forbids. Where it makes a site's atoms differ, the largest is given. An NQR line leaves out the hyperfine field of that order, which would split it.", "The remaining notes are on the crystal's structure and ground state.", "A partly filled 5f shell has several states in r²SCAN, and a calculation can end in one that is up to 0.1 eV per atom above the lowest, with another gap and another ranking of the magnetic orders.", "The ground state's moments on neptunium are the spins alone, without the orbital moments that spin–orbit coupling brings. The real moments on neptunium, and their order, may be quite different, or they may vanish.", "r²SCAN puts the filled 5f levels of neptunium too high and the empty ones too low, so the real gap may be much wider than r²SCAN's.", "r²SCAN+rVV10 can choose the wrong magnetic order, or give one to a crystal that really has none."], "caution": "Some of these results are doubtful; see the notes after them.", "values": {"sites": {"Ba": {"Vzz_1e21_V_per_m2": -5.8, "asymmetry": 0.49, "isotope": "137Ba", "quadrupole_coupling_size_MHz": 33.1, "highest_NQR_line_MHz": 17.2}, "Ac": {"Vzz_1e21_V_per_m2": -4.88, "asymmetry": 0.89}, "Np": {"Vzz_1e21_V_per_m2": null}, "S1": {"Vzz_1e21_V_per_m2": 1.14, "asymmetry": 0.64, "Vzz_axis": "towards a neighbouring Np", "isotope": "33S", "quadrupole_coupling_size_MHz": 1.91, "highest_NQR_line_MHz": 1.02}, "S2": {"Vzz_1e21_V_per_m2": -1.75, "asymmetry": 0.77, "Vzz_axis": "at 87° to its shortest bond (to Np)", "isotope": "33S", "quadrupole_coupling_size_MHz": 2.94, "highest_NQR_line_MHz": 1.61}, "S3": {"Vzz_1e21_V_per_m2": -2.24, "asymmetry": 0.11, "Vzz_axis": "at 69° to its shortest bond (to Np)", "isotope": "33S", "quadrupole_coupling_size_MHz": 3.75, "highest_NQR_line_MHz": 1.88}}}, "structure": {"cell": {"a": 7.317, "b": 7.682, "c": 12.732, "beta": 124.46}, "sites": [["Ba", "4e", 0.2724, 0.0694, 0.7507], ["Ac", "2a", 0, 0, 0], ["Np", "2d", 0.5, 0, 0.5], ["S", "4e", 0.1576, 0.0359, 0.2664], ["S", "4e", 0.2637, 0.6832, 0.0528], ["S", "4e", 0.3789, 0.2142, 0.0592]], "relaxed_in": "r²SCAN+rVV10", "starting_structure": "a calculated one from the Alexandria database"}, "ground_state": {"method": "r²SCAN+rVV10", "program": "dft", "energy_above_hull_meV_per_atom": 101, "magnetic_order": "antiferromagnetic"}, "notes_on_the_results": {"notes": ["In 10²¹ V/m², Vzz comes out as +6.25 (asymmetry 0.81) at Np. That isn't given as a value, since the f shell may be partly filled, and this calculation can't be relied on for which of its orbitals are filled.", "By Löwdin's projections, S1's p orbital along the axis of Vzz holds 1.47 electrons, and the two across it 1.57 each on average; S2's p orbital along the axis of Vzz holds 1.58 electrons, and the two across it 1.52 each on average; S3's p orbital along the axis of Vzz holds 1.58 electrons, and the two across it 1.53 each on average. These counts move charge from anions to cations, so they compare only between sites with like neighbours, and to about 0.03 electron. In our tests an imbalance of under 0.2 electron followed the gradient poorly.", "Where the asymmetry is near 1, Vzz's sign and axis say little."]}, "run_times": {"this_property": ["r²SCAN+rVV10 single point with electric field gradients (40 atoms, 36 k-points, spin-polarised): 4.6 min on 16 vCPUs (Intel Xeon).", "r²SCAN+rVV10 single point (40 atoms, 36 k-points, spin-polarised): 4.2 min on 16 vCPUs (Intel Xeon).", "Together these used 2.4 vCPU-hours."]}}